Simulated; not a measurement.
{"formula": "Cu6AgGa6", "space_group": "Immm", "property": "plasma frequency and Fermi velocity", "method": {"name": "r²SCAN", "program": "The DFT code and BoltzTraP2 26.3.1", "known_error": "In our tests on 28 metals, its plasma frequencies missed the measured ones by 13% in the median and were mostly too high, most of all in the magnets Fe and FeSn, at 1.7 and 2.6 times the measured."}, "notes": ["BoltzTraP2 interpolated the bands from 1408 irreducible k-points. The sums over the Fermi surface are at 300 K, without spin–orbit coupling. The plasma frequency is Drude's, unscreened. All electrons are taken to have one mean free path λ, which isn't calculated. Correlations that make electrons heavier are left out."], "values": {"plasma_frequency_eV": 5.07, "rms_fermi_velocity_1e5_m_per_s": 6.87, "resistivity_times_mean_free_path_1e-16_ohm_m2": 14.3, "lowest_plasma_frequency_eV": 4.62, "highest_plasma_frequency_eV": 5.56, "resistivity_times_mean_free_path_along_best_axis_1e-16_ohm_m2": 12.9, "resistivity_times_mean_free_path_along_worst_axis_1e-16_ohm_m2": 16.0}, "structure": {"cell": {"a": 5.021, "b": 8.243, "c": 8.824}, "sites": [["Cu", "4g", 0, 0.2471, 0], ["Cu", "8k", 0.25, 0.25, 0.25], ["Ag", "2b", 0, 0.5, 0.5], ["Ga", "4h", 0, 0.1527, 0.5], ["Ga", "4i", 0, 0, 0.1708], ["Ga", "4j", 0.5, 0, 0.3393]], "relaxed_in": "r²SCAN", "starting_structure": "a calculated one from the Alexandria database"}, "ground_state": {"method": "r²SCAN", "program": "dft", "energy_above_hull_meV_per_atom": 45, "magnetic_order": "none"}, "notes_on_the_results": {"notes": ["The plasma frequency is 5.56 eV along b, 4.99 along c and 4.62 along a, with a root mean square of 5.07. On their own k-mesh, these sums have 0.29 states per eV and atom at the Fermi level.", "The resistivity times λ is 12.9 × 10⁻¹⁶ Ω m² along b, 14.3 along c and 16.0 along a, with a harmonic mean of 14.3."]}, "run_times": {"this_property": ["r²SCAN single point with band energies, 8 runs (13 atoms, 256 k-points): from 11 s (bands at 89 k-points) to 34 s (bands at 704 k-points) on 16 vCPUs (AMD EPYC), summing to 3.5 min.", "BoltzTraP2, band interpolation and Boltzmann transport, 4 runs (13 atoms, 7 bands): from 8 s (89 irreducible k-points) to 18 s (1,408 irreducible k-points) on 4 vCPUs (AMD EPYC), summing to 48 s.", "Together these used 58 vCPU-minutes."]}}